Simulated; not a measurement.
{"formula": "MgZr2Ti", "space_group": "P4/mmm", "property": "surface energy and work function", "of": {"face": "(1 0 1)", "terminations": ["Zr, with Mg at 0.65 Å beneath it as cut", "Ti, with Zr at 0.80 Å beneath it as cut"]}, "method": {"name": "r²SCAN on a slab", "program": "dft", "known_error": "In our r²SCAN tests, work functions were 0.2 eV too low on average and up to 0.7 (37 faces of 16 crystals), and five elements' mean surface energies within 21% of measurement; compounds' are untested."}, "notes": ["The surface stress is rough: in our test on one face of a metal, it went from 0.8 to 1.9 N/m with the mesh and the thickness.", "The slab's two sides differ, so its energy and stress are their means, and any pair of numbers is in the order of the terminations.", "The slab is bare and stoichiometric. A learned potential (PET-OMat) chose its cut and starting positions, from which r²SCAN relaxed it, with its middle held. A reconstruction may have been missed, and no other thickness was tried."], "values": {"mean_surface_energy_J_per_m2": 1.66, "work_function_eV": [3.56, 3.63], "mean_tensile_surface_stress_averaged_over_directions_N_per_m": 1.6, "outer_atoms_move_out_from_slab_middle_A": [{"Zr": -0.14}, {"Ti": -0.19}]}, "structure": {"cell": {"a": 3.036, "c": 9.397}, "sites": [["Mg", "1a", 0, 0, 0], ["Zr", "2h", 0.5, 0.5, 0.2764], ["Ti", "1b", 0, 0, 0.5]], "relaxed_in": "r²SCAN", "starting_structure": "a calculated one from the Alexandria database", "slab": {"atoms": 20, "thickness_A": 14.4, "surface_cell": {"a": 3.04, "b": 9.87, "gamma": 90.0}}}, "ground_state": {"method": "r²SCAN", "program": "dft", "energy_above_hull_meV_per_atom": 18, "magnetic_order": "none"}, "notes_on_the_results": {"notes": ["The cut breaks 13.3 Mg–Zr (3.37 Å), 13.3 Zr–Ti (3.00 Å), 6.7 Zr–Zr (3.04 Å), 3.3 Mg–Mg (3.04 Å) and 3.3 Ti–Ti (3.04 Å) bonds per nm², for the two new faces together.", "Another cut of this face gives 1.65 J/m²."]}, "run_times": {"this_property": ["The learned potential PET-OMat, first guess at the structure, which DFT may not use (4 atoms): 8 s on 4 vCPUs (AMD EPYC).", "The learned potential PET-OMat, screening and relaxations of candidate slabs, 3 runs (at most 112 atoms): from 32 s (1 face) to 2.7 min (14 faces) on 16 vCPUs (AMD EPYC), summing to 3.9 min.", "r²SCAN relaxation in a fixed cell (8 atoms, 144 k-points, cell with vacuum, 4 steps): 18 s on 4 vCPUs (Intel Xeon).", "r²SCAN relaxation in a fixed cell, 4 runs (cell with vacuum): from 41 s (20 atoms, 48 k-points, 5 steps) to 76 s (40 atoms, 24 k-points, 6 steps) on 16 vCPUs (AMD EPYC), summing to 3.5 min.", "r²SCAN single point, 6 runs: from 12 s (4 atoms, 2,268 k-points) to 72 s (8 atoms, 1,242 k-points) on 4 vCPUs (Intel Xeon), summing to 3.5 min.", "r²SCAN single point, 4 runs (cell with vacuum): from 36 s (20 atoms, 108 k-points) to 70 s (40 atoms, 54 k-points) on 16 vCPUs (AMD EPYC), summing to 3.4 min.", "Together these used 3.1 vCPU-hours.", "These runs were for 5 cuts of its faces together."]}}